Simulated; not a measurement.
{"formula": "Sc3Hf5N8", "space_group": "R-3m", "property": "relaxed structure and formation energy", "method": {"name": "r²SCAN", "program": "dft", "known_error": "On compounds other than oxides and halides in our tests, it missed measured formation enthalpies by 0.06 eV per atom and volumes by 1.6% on average. Its competing phases and elements may have used any of our builds. Put on one zero, their energies agreed within 0.13 meV per atom in nine of ten, but about one magnetic run in fifty ended in another state."}, "notes": ["A learned potential took the relaxation's first steps, and DFT finished it. No distortion of lower symmetry was looked for, except any that an order of spins or orbitals brings, so the crystal may be unstable against one.", "The values with spin–orbit coupling rest on a further run, with no atom moved. All the others leave it out.", "The hull is built from a list of measured and predicted phases of these elements, in the same method. Most of those were relaxed by a learned potential and then loosely by DFT, which in a few left the potential's cell as it was.", "In our tests the cohesive energies of 22 transition metals missed by 0.4 eV per atom on average, and a compound carries its elements' errors in proportion.", "The states at the Fermi level are averaged over about 0.1 eV.", "A label such as Hf1 counts that element's sites, in the structure's order.", "The formation energy is relative to hcp Sc (ferromagnetic in r²SCAN, unlike the real metal; the moments lower that metal by about 40 meV per Sc atom), hcp Hf and N₂ molecules.", "Our list of phases has no other structure of this formula, so none was compared."], "values": {"formation_energy_eV_per_atom": -2.062, "energy_above_hull_meV_per_atom": 1, "cohesive_energy_eV_per_atom": 7.2, "band_gap_eV": 0.0, "states_at_fermi_level_per_eV_per_atom": 0.23, "unenhanced_sommerfeld_coefficient_mJ_per_K2_per_mol_of_atoms": 0.55, "density_g_per_cm3": 10.3, "volume_Å3_per_atom": 11.48, "magnetic_order": "none", "formation_energy_with_spin_orbit_eV_per_atom": -2.058, "band_gap_with_spin_orbit_eV": 0.0, "states_at_fermi_level_with_spin_orbit_per_eV_per_atom": 0.23, "dimensions_of_bonding": 3, "is_polar": false, "nearest_neighbours_Å": {"Hf–N": 2.24, "Sc–N": 2.27}, "neighbours": {"Sc": "6 N at 2.27 Å, 4 Sc at 3.19 Å and 8 Hf at 3.19 Å [ScN₆ octahedron]", "Hf1": "6 N at 2.26 Å, 6 Hf at 3.19 Å and 6 Sc at 3.19 Å [HfN₆ octahedron]", "Hf2": "6 N at 2.26 Å, 6 Sc at 3.19 Å and 6 Hf at 3.19 Å [HfN₆ octahedron]", "Hf3": "6 N (2 at 2.24 and 4 at 2.25 Å), 8 Hf at 3.19 Å and 4 Sc at 3.19 Å [HfN₆ octahedron]", "N1": "3 Hf at 2.24 Å and 3 Sc at 2.27 Å", "N2": "4 Hf (2 at 2.25 and 2 at 2.26 Å) and 2 Sc at 2.27 Å"}, "lowest_mixture_of_other_formulas": [{"formula": "ScHfN2", "space_group": "R-3m", "share_of_atoms": 0.75, "formation_energy_eV_per_atom": -2.111, "structure_is_from": "Alexandria"}, {"formula": "HfN", "space_group": "P6_3/mmc", "share_of_atoms": 0.25, "formation_energy_eV_per_atom": -1.918, "structure_is_from": "OQMD"}], "energy_above_that_mixture_meV_per_atom": 1}, "structure": {"cell": {"a": 6.38, "c": 15.637}, "sites": [["Sc", "9d", 0.5, 0, 0.5], ["Hf", "3a", 0, 0, 0], ["Hf", "3b", 0, 0, 0.5], ["Hf", "9e", 0.5, 0, 0], ["N", "6c", 0, 0, 0.2516], ["N", "18h", 0.166, 0.834, 0.584]], "relaxed_in": "r²SCAN", "before_relaxation": {"source": "a calculated one from the Alexandria database", "space_group": "R-3m", "cell": {"a": 6.401, "c": 15.693}, "sites": [["Sc", "9d", 0.5, 0, 0.5], ["Hf", "3a", 0, 0, 0], ["Hf", "3b", 0, 0, 0.5], ["Hf", "9e", 0.5, 0, 0], ["N", "6c", 0, 0, 0.2519], ["N", "18h", 0.1658, 0.8342, 0.5842]]}}, "notes_on_the_results": {"notes": ["Through its 6 N, Sc shares edges with 4 Sc and 8 Hf, and corners with 6 Hf. Through their 6 N, Hf1 and Hf2 each share edges with 6 Sc and 6 Hf, and corners with 6 Hf (Hf–N–Hf 179°). Through its 6 N, Hf3 shares edges with 4 Sc and 8 Hf, and corners with 6 Sc.", "The HfN in the mixture lies 39 meV per atom below a measured form, which is in space group Fm-3m (COD 1539063).", "The relaxed crystal is itself among the listed phases, one from Alexandria.", "No lower state came from starting with parallel spins."]}, "run_times": {"relaxation_and_ground_state": ["The learned potential PET-MAD, first guess at the structure, which DFT may not use (16 atoms): 10 s on 4 vCPUs (Intel Xeon).", "r²SCAN single point, 4 runs (16 atoms): from 12 s (6×6×6 k-mesh, light settings) to 20 s (6×6×6 k-mesh, spin-polarised, light settings) on 4 vCPUs (AMD EPYC), summing to 60 s.", "r²SCAN single point (16 atoms, 8×8×8 k-mesh): 7 s on 16 vCPUs (AMD EPYC).", "r²SCAN relaxation (16 atoms, 6×6×6 k-mesh, 5 steps): 14 s on 16 vCPUs (Intel Xeon).", "r²SCAN single point with band energies (16 atoms, 6×6×6 k-mesh, bands at 162 k-points): 14 s on 16 vCPUs (AMD EPYC).", "r²SCAN single point with density of states (16 atoms, 5×5×5 k-mesh, 10×10×10 k-mesh for the density of states): 8 s on 16 vCPUs (AMD EPYC).", "r²SCAN+SOC single point with density of states (16 atoms, 5×5×5 k-mesh, 10×10×10 k-mesh for the density of states): 31 s on 16 vCPUs (AMD EPYC).", "Together these used 24 vCPU-minutes."]}}